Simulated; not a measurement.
{"series": "NH₂, at the dangling bond that H168 leaves in a stack of Si₃N₄ on the polar faces of Al₀.₂₅Ga₀.₇₅N, and in stacks of the same bonding, by the channel's share of Al", "what_changes": "the channel's share of Al", "about": "These values are gathered from the members' own records, and the series may have further members that aren't given here. A pair of members is compared in the methods that have both. The methods disagree on it if two put it in opposite orders, each by more than any stated margin, and it's otherwise too close to tell if one is within that margin. Signs are counted likewise. A percentage is null where the mean size is within the margin. Agreement between methods doesn't show that they're right.", "quantities": [{"quantity": "the binding energy against the free atoms or radicals, in eV, with the Fermi level at mid-gap in the material that each member names", "methods_and_checks": [{"for": ["0%: a dangling bond on Si, backed by three N, with GaN"], "about": "Plane-wave PAW DFT, with waves that fade out about a cutoff of 510 eV and end at 561, the one k-point (¼, ¼, ¼) and 0.01 eV of Gaussian smearing. The meta-GGA r²SCAN and the screened hybrid HSE06 each relaxed all the atoms, at a fixed lattice. The learned potential PET-MAD proposed the forms. Each defect is in its lowest held charge, and a group such as OH is whole unless a note says otherwise. A layer's band edges are calculated apart, in the same functional on a k-mesh, and lined up by the potential at its inner atoms. They are the bulk material's, and lack a thin layer's confinement, though a monolayer's are those of the lone sheet. A crystal's have r²SCAN's shift from spin–orbit coupling, which nothing else has, and a glass's lie in the tails of its bands. Against 10 measured activation energies of H₂'s reaction with dangling bonds and of the H's loss, with zero-point terms, HSE06 was 0.35 eV off on average (16% of their size). That missed our marks, but beat predicting no change between like cases. The others' mean misses were: HISS 0.36 eV (17%), r²SCAN 0.39 eV (18%). At the Si and Ge of a channel, its barriers counted from H₂ in the gas were on average 0.33 eV too low (21%), and its energies to free an H atom 0.48 eV too high (18%). Some of the measured barriers count from H₂ dissolved in the oxide, which could move that first error by 0.1 eV (6%) either way. Those are all in Si, SiGe, SiC or SiO₂, and no other material's, passivant's or step's energy was checked. r²SCAN's anharmonic X–H stretches were on average 2.6% from 12 measured ones, some of them on free surfaces. That failed our check, as it did no better between like cases than predicting no change. Against 10 measured levels of dangling bonds at Si and SiC under SiO₂, HSE06 was 0.58 eV off on average (28% of the gap). That failed our check, as it did no better between like cases than predicting no change. On Si its +1/0 levels were on average 0.31 eV too low (28%), and its 0/−1 levels 0.13 eV too high (12%). On SiC those of a C adatom over a second-layer C, which may not be the measured centre, were 2.01 eV too high (62%). On the hollow site, which was tried afterwards, its +1/0 level was 0.43 eV too low (13%), and its 0/−1 level 0.92 eV too high (28%). Against 46 measured levels of main-group defects in bulk crystals, placed in the middle of such stacks' channels, HSE06 gave a value for 43, and was 0.13 eV off on average (7% of the gap). That missed our marks, but beat predicting no change between like cases. Against 24 measured levels of transition metals placed likewise, HSE06 was 0.18 eV off on average (13% of the gap). That passed our check. Against 9 measured levels in insulators, which are less surely assigned, HSE06 gave a value for 7, and was 0.54 eV off on average (8% of the insulator's calculated gap), mostly too low. That missed our marks, but beat predicting no change between like cases. Against 36 measured valence offsets at insulators, HSE06 was 0.73 eV off on average (36% of their size), mostly too low. That missed our marks, but beat predicting no change between like cases. HSE06's isotropic hyperfine couplings were a median of 22% from 9 measured ones. That missed our marks, but beat predicting no change between like cases. For Si₃N₄ on the polar faces of GaN, the HSE06 barrier for holes from amorphous Si₃N₄ into GaN, at its (0001) face, is 0.10 eV (23%) over the median of 4 laboratories' measurements, which span 1.6 eV. For Si₃N₄ on the polar faces of GaN, the HSE06 barrier for holes from GaN into amorphous Si₃N₄, at its (000-1) face, is 0.51 eV (11% of the latter layer's calculated gap) under the median of 2 laboratories' measurements. At the nitride's K centre (a dangling bond on Si with three N behind it), HSE06 had the neutral's spin on that Si, as measured, at 6 of 6 sites, and the measured negative U at 2 of 6 sites (with no value at 1). The mean of its two levels was 1.22 eV too low (27% of the gap). This is no independent check. "}, {"for": ["25%: a dangling bond on Si, backed by three N, with Al₀.₂₅Ga₀.₇₅N"], "about": "Plane-wave PAW DFT, with waves that fade out about a cutoff of 510 eV and end at 561, the one k-point (¼, ¼, ¼) and 0.01 eV of Gaussian smearing. The meta-GGA r²SCAN and the screened hybrid HSE06 each relaxed all the atoms, at a fixed lattice. The learned potential PET-MAD proposed the forms. Each defect is in its lowest held charge, and a group such as OH is whole unless a note says otherwise. A layer's band edges are calculated apart, in the same functional on a k-mesh, and lined up by the potential at its inner atoms. They are the bulk material's, and lack a thin layer's confinement, though a monolayer's are those of the lone sheet. A crystal's have r²SCAN's shift from spin–orbit coupling, which nothing else has, and a glass's lie in the tails of its bands. Against 10 measured activation energies of H₂'s reaction with dangling bonds and of the H's loss, with zero-point terms, HSE06 was 0.35 eV off on average (16% of their size). That missed our marks, but beat predicting no change between like cases. The others' mean misses were: HISS 0.36 eV (17%), r²SCAN 0.39 eV (18%). At the Si and Ge of a channel, its barriers counted from H₂ in the gas were on average 0.33 eV too low (21%), and its energies to free an H atom 0.48 eV too high (18%). Some of the measured barriers count from H₂ dissolved in the oxide, which could move that first error by 0.1 eV (6%) either way. Those are all in Si, SiGe, SiC or SiO₂, and no other material's, passivant's or step's energy was checked. r²SCAN's anharmonic X–H stretches were on average 2.6% from 12 measured ones, some of them on free surfaces. That failed our check, as it did no better between like cases than predicting no change. Against 10 measured levels of dangling bonds at Si and SiC under SiO₂, HSE06 was 0.58 eV off on average (28% of the gap). That failed our check, as it did no better between like cases than predicting no change. On Si its +1/0 levels were on average 0.31 eV too low (28%), and its 0/−1 levels 0.13 eV too high (12%). On SiC those of a C adatom over a second-layer C, which may not be the measured centre, were 2.01 eV too high (62%). On the hollow site, which was tried afterwards, its +1/0 level was 0.43 eV too low (13%), and its 0/−1 level 0.92 eV too high (28%). Against 46 measured levels of main-group defects in bulk crystals, placed in the middle of such stacks' channels, HSE06 gave a value for 43, and was 0.13 eV off on average (7% of the gap). That missed our marks, but beat predicting no change between like cases. Against 24 measured levels of transition metals placed likewise, HSE06 was 0.18 eV off on average (13% of the gap). That passed our check. Against 9 measured levels in insulators, which are less surely assigned, HSE06 gave a value for 7, and was 0.54 eV off on average (8% of the insulator's calculated gap), mostly too low. That missed our marks, but beat predicting no change between like cases. Against 36 measured valence offsets at insulators, HSE06 was 0.73 eV off on average (36% of their size), mostly too low. That missed our marks, but beat predicting no change between like cases. HSE06's isotropic hyperfine couplings were a median of 22% from 9 measured ones. That missed our marks, but beat predicting no change between like cases. For Si₃N₄ on the polar faces of Al₀.₂₅Ga₀.₇₅N, the HSE06 barrier for holes from Al₀.₂₅Ga₀.₇₅N into amorphous Si₃N₄, at its (0001) face, is 0.83 eV (19% of the latter layer's calculated gap) under one laboratory's measurement. For Si₃N₄ on the polar faces of Al₀.₂₅Ga₀.₇₅N, the HSE06 barrier for electrons from Al₀.₂₅Ga₀.₇₅N into amorphous Si₃N₄, at its (0001) face, is 0.70 eV (94%) over one laboratory's measurement. At the nitride's K centre (a dangling bond on Si with three N behind it), HSE06 had the neutral's spin on that Si, as measured, at 6 of 6 sites, and the measured negative U at 2 of 6 sites (with no value at 1). The mean of its two levels was 1.22 eV too low (27% of the gap). This is no independent check. "}], "members": [{"member": "0%: a dangling bond on Si, backed by three N, with GaN", "note": "At mid-gap HSE06 has the charge +1 when bare, and 0 with the passivant. The stack was built round an H atom at this site, so a larger passivant may have less room than one that was there as the insulator grew. ", "HSE06": 2.8, "HISS": 3.1, "r²SCAN": 3.1}, {"member": "25%: a dangling bond on Si, backed by three N, with Al₀.₂₅Ga₀.₇₅N", "note": "At mid-gap HSE06 has the charge +1 when bare, and 0 with the passivant. The stack was built round an H atom at this site, so a larger passivant may have less room than one that was there as the insulator grew.", "HSE06": 2.87, "HISS": 3.15, "r²SCAN": 3.18}], "agreement": {"margin": 0.05, "all methods": {"on_each_member's_sign": {"agree": 2, "disagree": 0}, "on_each_pair's_order": {"agree": 0, "disagree": 0, "too_close_to_tell": 1}}, "HISS against HSE06": {"on_each_member's_sign": {"agree": 2, "disagree": 0}, "on_each_pair's_order": {"agree": 0, "disagree": 0, "too_close_to_tell": 1}, "mean_difference": 0.29, "mean_absolute_difference_as_percent_of_the_mean_size": 10.2, "mean_absolute_difference_in_changes_between_members_as_percent_of_their_mean_size": 28.6}, "r²SCAN against HSE06": {"on_each_member's_sign": {"agree": 2, "disagree": 0}, "on_each_pair's_order": {"agree": 1, "disagree": 0}, "mean_difference": 0.305, "mean_absolute_difference_as_percent_of_the_mean_size": 10.8, "mean_absolute_difference_in_changes_between_members_as_percent_of_their_mean_size": 14.3}}}, {"quantity": "the energy that passivation takes up, in eV, with atoms exchanged with their elements and the Fermi level at mid-gap in the material that each member names", "methods_and_checks": [{"for": ["0%: a dangling bond on Si, backed by three N, with GaN"], "about": "Plane-wave PAW DFT, with waves that fade out about a cutoff of 510 eV and end at 561, the one k-point (¼, ¼, ¼) and 0.01 eV of Gaussian smearing. The meta-GGA r²SCAN and the screened hybrid HSE06 each relaxed all the atoms, at a fixed lattice. The learned potential PET-MAD proposed the forms. Each defect is in its lowest held charge, and a group such as OH is whole unless a note says otherwise. A layer's band edges are calculated apart, in the same functional on a k-mesh, and lined up by the potential at its inner atoms. They are the bulk material's, and lack a thin layer's confinement, though a monolayer's are those of the lone sheet. A crystal's have r²SCAN's shift from spin–orbit coupling, which nothing else has, and a glass's lie in the tails of its bands. Against 10 measured activation energies of H₂'s reaction with dangling bonds and of the H's loss, with zero-point terms, HSE06 was 0.35 eV off on average (16% of their size). That missed our marks, but beat predicting no change between like cases. The others' mean misses were: HISS 0.36 eV (17%), r²SCAN 0.39 eV (18%). At the Si and Ge of a channel, its barriers counted from H₂ in the gas were on average 0.33 eV too low (21%), and its energies to free an H atom 0.48 eV too high (18%). Some of the measured barriers count from H₂ dissolved in the oxide, which could move that first error by 0.1 eV (6%) either way. Those are all in Si, SiGe, SiC or SiO₂, and no other material's, passivant's or step's energy was checked. r²SCAN's anharmonic X–H stretches were on average 2.6% from 12 measured ones, some of them on free surfaces. That failed our check, as it did no better between like cases than predicting no change. Against 10 measured levels of dangling bonds at Si and SiC under SiO₂, HSE06 was 0.58 eV off on average (28% of the gap). That failed our check, as it did no better between like cases than predicting no change. On Si its +1/0 levels were on average 0.31 eV too low (28%), and its 0/−1 levels 0.13 eV too high (12%). On SiC those of a C adatom over a second-layer C, which may not be the measured centre, were 2.01 eV too high (62%). On the hollow site, which was tried afterwards, its +1/0 level was 0.43 eV too low (13%), and its 0/−1 level 0.92 eV too high (28%). Against 46 measured levels of main-group defects in bulk crystals, placed in the middle of such stacks' channels, HSE06 gave a value for 43, and was 0.13 eV off on average (7% of the gap). That missed our marks, but beat predicting no change between like cases. Against 24 measured levels of transition metals placed likewise, HSE06 was 0.18 eV off on average (13% of the gap). That passed our check. Against 9 measured levels in insulators, which are less surely assigned, HSE06 gave a value for 7, and was 0.54 eV off on average (8% of the insulator's calculated gap), mostly too low. That missed our marks, but beat predicting no change between like cases. Against 36 measured valence offsets at insulators, HSE06 was 0.73 eV off on average (36% of their size), mostly too low. That missed our marks, but beat predicting no change between like cases. HSE06's isotropic hyperfine couplings were a median of 22% from 9 measured ones. That missed our marks, but beat predicting no change between like cases. For Si₃N₄ on the polar faces of GaN, the HSE06 barrier for holes from amorphous Si₃N₄ into GaN, at its (0001) face, is 0.10 eV (23%) over the median of 4 laboratories' measurements, which span 1.6 eV. For Si₃N₄ on the polar faces of GaN, the HSE06 barrier for holes from GaN into amorphous Si₃N₄, at its (000-1) face, is 0.51 eV (11% of the latter layer's calculated gap) under the median of 2 laboratories' measurements. At the nitride's K centre (a dangling bond on Si with three N behind it), HSE06 had the neutral's spin on that Si, as measured, at 6 of 6 sites, and the measured negative U at 2 of 6 sites (with no value at 1). The mean of its two levels was 1.22 eV too low (27% of the gap). This is no independent check. "}, {"for": ["25%: a dangling bond on Si, backed by three N, with Al₀.₂₅Ga₀.₇₅N"], "about": "Plane-wave PAW DFT, with waves that fade out about a cutoff of 510 eV and end at 561, the one k-point (¼, ¼, ¼) and 0.01 eV of Gaussian smearing. The meta-GGA r²SCAN and the screened hybrid HSE06 each relaxed all the atoms, at a fixed lattice. The learned potential PET-MAD proposed the forms. Each defect is in its lowest held charge, and a group such as OH is whole unless a note says otherwise. A layer's band edges are calculated apart, in the same functional on a k-mesh, and lined up by the potential at its inner atoms. They are the bulk material's, and lack a thin layer's confinement, though a monolayer's are those of the lone sheet. A crystal's have r²SCAN's shift from spin–orbit coupling, which nothing else has, and a glass's lie in the tails of its bands. Against 10 measured activation energies of H₂'s reaction with dangling bonds and of the H's loss, with zero-point terms, HSE06 was 0.35 eV off on average (16% of their size). That missed our marks, but beat predicting no change between like cases. The others' mean misses were: HISS 0.36 eV (17%), r²SCAN 0.39 eV (18%). At the Si and Ge of a channel, its barriers counted from H₂ in the gas were on average 0.33 eV too low (21%), and its energies to free an H atom 0.48 eV too high (18%). Some of the measured barriers count from H₂ dissolved in the oxide, which could move that first error by 0.1 eV (6%) either way. Those are all in Si, SiGe, SiC or SiO₂, and no other material's, passivant's or step's energy was checked. r²SCAN's anharmonic X–H stretches were on average 2.6% from 12 measured ones, some of them on free surfaces. That failed our check, as it did no better between like cases than predicting no change. Against 10 measured levels of dangling bonds at Si and SiC under SiO₂, HSE06 was 0.58 eV off on average (28% of the gap). That failed our check, as it did no better between like cases than predicting no change. On Si its +1/0 levels were on average 0.31 eV too low (28%), and its 0/−1 levels 0.13 eV too high (12%). On SiC those of a C adatom over a second-layer C, which may not be the measured centre, were 2.01 eV too high (62%). On the hollow site, which was tried afterwards, its +1/0 level was 0.43 eV too low (13%), and its 0/−1 level 0.92 eV too high (28%). Against 46 measured levels of main-group defects in bulk crystals, placed in the middle of such stacks' channels, HSE06 gave a value for 43, and was 0.13 eV off on average (7% of the gap). That missed our marks, but beat predicting no change between like cases. Against 24 measured levels of transition metals placed likewise, HSE06 was 0.18 eV off on average (13% of the gap). That passed our check. Against 9 measured levels in insulators, which are less surely assigned, HSE06 gave a value for 7, and was 0.54 eV off on average (8% of the insulator's calculated gap), mostly too low. That missed our marks, but beat predicting no change between like cases. Against 36 measured valence offsets at insulators, HSE06 was 0.73 eV off on average (36% of their size), mostly too low. That missed our marks, but beat predicting no change between like cases. HSE06's isotropic hyperfine couplings were a median of 22% from 9 measured ones. That missed our marks, but beat predicting no change between like cases. For Si₃N₄ on the polar faces of Al₀.₂₅Ga₀.₇₅N, the HSE06 barrier for holes from Al₀.₂₅Ga₀.₇₅N into amorphous Si₃N₄, at its (0001) face, is 0.83 eV (19% of the latter layer's calculated gap) under one laboratory's measurement. For Si₃N₄ on the polar faces of Al₀.₂₅Ga₀.₇₅N, the HSE06 barrier for electrons from Al₀.₂₅Ga₀.₇₅N into amorphous Si₃N₄, at its (0001) face, is 0.70 eV (94%) over one laboratory's measurement. At the nitride's K centre (a dangling bond on Si with three N behind it), HSE06 had the neutral's spin on that Si, as measured, at 6 of 6 sites, and the measured negative U at 2 of 6 sites (with no value at 1). The mean of its two levels was 1.22 eV too low (27% of the gap). This is no independent check. "}], "members": [{"member": "0%: a dangling bond on Si, backed by three N, with GaN", "note": "At mid-gap HSE06 has the charge +1 when bare, and 0 with the passivant. The stack was built round an H atom at this site, so a larger passivant may have less room than one that was there as the insulator grew. ", "HSE06": -1.32, "HISS": -1.75, "r²SCAN": -1.62}, {"member": "25%: a dangling bond on Si, backed by three N, with Al₀.₂₅Ga₀.₇₅N", "note": "At mid-gap HSE06 has the charge +1 when bare, and 0 with the passivant. The stack was built round an H atom at this site, so a larger passivant may have less room than one that was there as the insulator grew.", "HSE06": -1.39, "HISS": -1.79, "r²SCAN": -1.69}], "agreement": {"margin": 0.05, "all methods": {"on_each_member's_sign": {"agree": 2, "disagree": 0}, "on_each_pair's_order": {"agree": 0, "disagree": 0, "too_close_to_tell": 1}}, "HISS against HSE06": {"on_each_member's_sign": {"agree": 2, "disagree": 0}, "on_each_pair's_order": {"agree": 0, "disagree": 0, "too_close_to_tell": 1}, "mean_difference": -0.415, "mean_absolute_difference_as_percent_of_the_mean_size": 30.6, "mean_absolute_difference_in_changes_between_members_as_percent_of_their_mean_size": 42.9}, "r²SCAN against HSE06": {"on_each_member's_sign": {"agree": 2, "disagree": 0}, "on_each_pair's_order": {"agree": 1, "disagree": 0}, "mean_difference": -0.3, "mean_absolute_difference_as_percent_of_the_mean_size": 22.1, "mean_absolute_difference_in_changes_between_members_as_percent_of_their_mean_size": 0.0}}}]}